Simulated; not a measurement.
{"formula": "RbBH4", "space_group": "F-43m", "property": "the elastic constants, and the bulk, shear and Young's moduli", "method": {"name": "small strains, starting from the crystal as relaxed in rVV10", "program": "VASP 6.6.1", "run_in": "rVV10", "as_run": ["VASP strained the relaxed crystal, in rVV10."], "in_general": "The cell is strained slightly along each independent direction, its atoms are relaxed, and the elastic constants are read from the stresses, in the ground state's own method and magnetic order. The moduli are Hill's means for a dense polycrystal at 0 K. They say how a perfect crystal gives at first, and nothing of when it yields or breaks. Our DFT code, VASP or ABINIT gives the forces and stresses, and our own scripts fit the constants to them. Outside our DFT code they also relax the atoms, and they correct VASP's stress for its cutoff.", "caveats": ["At room temperature it is cubic, with its BH₄ ions oriented at random. This is an ordered cubic model, in which they all have the same orientation."]}, "notes": ["VASP strained the relaxed crystal, in rVV10."], "caution": "Some of these results are doubtful; see the notes after them.", "structure": {"cell": {"a": 6.86}, "sites": [["Rb", "4a", 0, 0, 0], ["B", "4b", 0.5, 0.5, 0.5], ["H", "16e", 0.3965, 0.3965, 0.3965]], "relaxed_in": "rVV10", "starting_structure": "a calculated one from the Materials Project"}, "values": {"bulk_modulus_in_GPa": 16, "shear_modulus_in_GPa": 9, "Young's_modulus_in_GPa": 22}, "notes_on_the_results": {"notes": ["Elastic constants in GPa (atoms relaxed under strains of about 1%): C₁₁ = 40.7, C₁₂ = 4.2, C₄₄ = 5.2.", "A polycrystal, by Hill's mean: bulk modulus 16.3 GPa, shear modulus 8.8 GPa, Young's modulus 22.4 GPa, Poisson's ratio 0.27. The crystal is so anisotropic that the mean is only a rough guide, since Reuss's and Voigt's bounds put the shear modulus between 7.2 and 10.4 GPa."]}, "run_times": {"this_calculation": ["The learned potential PET-OMat, finite-difference Hessian to precondition DFT's relaxation, 2 runs (6 atoms): 9 s each on 4 vCPUs (Intel Xeon).", "VASP, rVV10 relaxation in a fixed cell for the elastic constants, 2 runs (6 atoms, 6×6×6 k-mesh): 50 s (2 steps) and 58 s (3 steps) on 16 vCPUs (AMD EPYC).", "Together these used 30 vCPU-minutes."]}}